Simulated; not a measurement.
{"formula": "Ba6ON2F3", "space_group": "C2/m", "property": "orbital make-up of the electronic states", "method": {"name": "r²SCAN, with Löwdin's projections of the states", "program": "our DFT code", "known_error": "In our tests on 61 crystals, our DFT code and VASP agreed within 0.05 eV on a centre and 1 point on a share nine times in ten, but another choice of orbitals often changes a share by 10 to 60% of itself, and typically moves a centre by 0.1 eV, or by 0.3 for an early metal's d and 0.7 for a metal's p."}, "notes": ["Our DFT code projects the states on free atoms' orbitals, made orthogonal by Löwdin's method, and our own script averages over energy, so counts and shares are approximate.", "A shell's centre is the mean energy of the middle 80% of its filled states, over all its element's atoms, and its marks are the means around their 10% and 90% points. Its count includes its share of the bonds, so a formally empty shell has one too.", "What a shell has below the lowest energy that is counted, as in the 2s bands of N, O and F, is left out, so its count can be short.", "Energies are from the Fermi level, and states are counted down to −12 eV, or −17 for Ba 5p. A shell may have gaps between its marks, so its centre is a mean and needn't be a level. Weight in a distant band can pull a mark far out, and the centre too.", "Densities of states are of both spins, and are converged to about 5%, except beside narrow peaks and in dips. Those at the Fermi level are averaged over about 0.1 eV, so beside a steep edge they take in its tail.", "The rest of the states lies in shells that aren't named, such as most elements' outer s, or in no orbital, as between the atoms. Most metals' empty p shells aren't projected on, so their neighbours' counts and shares take in part of that weight.", "The empty d shell of Ba is projected on for the shares, and not for the counts.", "The d shell of Ba is wide enough to take in part of the neighbours' states, so its weight at the Fermi level can be too high.", "These states are calculated without spin–orbit coupling, which would split Ba 5p."], "structure": {"cell": {"a": 6.854, "b": 11.864, "c": 6.941, "beta": 109.23}, "sites": [["Ba", "4i", 0.2587, 0, 0.7694], ["Ba", "8j", 0.2439, 0.1673, 0.23], ["O", "2a", 0, 0, 0], ["N", "4g", 0, 0.3343, 0], ["F", "2d", 0, 0.5, 0.5], ["F", "4h", 0, 0.1728, 0.5]], "relaxed_in": "r²SCAN", "starting_structure": "a calculated one from the Alexandria database"}, "values": {"filled_shells": {"Ba 5p": {"electrons_per_atom": 5.9, "centre_eV": -14.22, "lower_mark_eV": -15.1, "upper_mark_eV": -13.3}, "O 2p": {"electrons_per_atom": 5.3, "centre_eV": -4.04, "lower_mark_eV": -4.1, "upper_mark_eV": -4.0}, "N 2p": {"electrons_per_atom": 4.7, "centre_eV": -2.13, "lower_mark_eV": -2.4, "upper_mark_eV": -1.9}, "F 2p": {"electrons_per_atom": 5.7, "centre_eV": -7.43, "lower_mark_eV": -7.5, "upper_mark_eV": -7.4}}, "states_at_the_fermi_level_per_eV_per_atom": 0.2, "mean_states_per_eV_per_atom_in_ranges_from_the_fermi_level": {"−1.5 to 0 eV": 0.056, "−0.3 to 0 eV": 0.18, "0 to 0.3 eV": 0.25, "0 to 1.5 eV": 0.41}, "shares_at_the_fermi_level_percent": {"Ba 5d": 95, "N 2p": 1, "F 2p": 1, "the rest": 3}, "states_at_the_fermi_level_per_eV_per_atom_of_its_element": {"Ba 5d": 0.39, "O 2p": 0.008, "N 2p": 0.015, "F 2p": 0.008}}, "ground_state": {"method": "r²SCAN", "program": "our DFT code", "energy_above_hull_meV_per_atom": 39, "magnetic_order": "none"}, "notes_on_the_results": {"notes": ["Within 1.5 eV of the Fermi level the density of states, per eV and atom and averaged over about 0.1 eV, is highest (0.75) at the upper end of that range. Unaveraged, it is under 0.002, as in a gap or a very light band, from about −1.79 to −0.64 eV.", "The remaining notes are on the crystal's structure and ground state.", "The ground state's Fermi level lies about 0.6 eV above a gap of about 1.2 eV, with 1 electron between them for every 12 atoms."]}, "run_times": {"this_property": ["Our DFT code, r²SCAN single point with density of states, 2 runs (12 atoms, 6×6×6 k-mesh, 1,440-point k-mesh for the density of states): 52 to 58 s each on 16 vCPUs (AMD EPYC).", "Of these, the runs added for the analysis of the shells (methods run: r²SCAN) used 14 vCPU-minutes.", "Of these, the runs added for the analysis of the Fermi level (methods run: r²SCAN) used 15 vCPU-minutes.", "A calculation may also rest on runs that weren't added for it."]}}